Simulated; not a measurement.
{"formula": "CsNa2Cu3As2", "space_group": "R-3m", "property": "refractive index and optical absorption", "method": {"name": "r²SCAN by independent particles, moved to HSE06's gap, without excitons, local fields, phonons or spin–orbit coupling", "program": "dft", "known_error": "In our tests on 54 crystals with direct gaps over 1.2 eV, it missed the refractive index measured below the gap by 3% on average, while Abbe numbers were about a quarter too high, and absorption near the edge was often only half the measured."}, "notes": ["The onsets share the error of HSE06's gap. In our tests on 80 compounds of Cu or Ag, HSE06 missed the measured gap by 0.35 eV on average, and was usually too narrow.", "Coordinates of k are in the reciprocal axes of the conventional cell."], "caution": "Some of these results are doubtful; see the notes after them.", "values": {"refractive_index_at_long_wavelengths": 2.98, "electronic_permittivity": 8.91, "refractive_index_at_589_nm": 4.31, "refractive_index_at_589_nm_by_polarisation": {"across c": 4.86, "along c": 3.21}, "birefringence_at_long_wavelengths": 0.386, "birefringence_at_589_nm": 1.644, "abbe_number": null, "onset_of_direct_absorption_at_1_per_μm_eV": 1.13, "onset_above_band_gap_eV": 0.01, "onset_of_direct_absorption_at_10_per_μm_eV": 2.06, "direct_absorption_at_589_nm_per_μm": 19, "efficiency_of_an_ideal_solar_cell_0.5_μm_thick_by_direct_absorption_percent": 32.5}, "structure": {"cell": {"a": 5.262, "c": 24.19}, "sites": [["Cs", "3a", 0, 0, 0], ["Na", "6c", 0, 0, 0.4324], ["Cu", "9d", 0.5, 0, 0.5], ["As", "6c", 0, 0, 0.2412]], "relaxed_in": "r²SCAN", "starting_structure": "a calculated one, made by putting other elements into a structure from the Materials Project or the Crystallography Open Database and relaxing it with the learned potential PET-OMat"}, "ground_state": {"method": "r²SCAN", "program": "dft", "energy_above_hull_meV_per_atom": 0, "magnetic_order": "none"}, "notes_on_the_results": {"notes": ["Every transition is moved up by 0.56 eV, which makes the least direct gap 1.11 eV, as in HSE06. That is also its band gap.", "The transition across r²SCAN's least direct gap, at the zone-boundary point k = (0, 0, 1.5), is allowed: its Kane energy 2|p|²/m is 3.07 eV, as a mean over polarisations (4.6 across c and 0.00 along c). That is summed over the 2 transitions within about 0.03 eV of the lowest.", "Some polarisation reaches 1 per μm at 1.12 eV, and at 2.25 eV all of them do, a spread of 1.13 eV. By axis, it is first reached at 1.12 eV across c and 2.25 eV along c.", "Up to 8 eV, the mean ε₂, smoothed by 0.1 eV, has peaks of 11 at 2.3 eV and 8.8 at 4.2 eV.", "Light of 589 nm lies above the direct gap, so the index there is the real part of a complex one, which we haven't tested and which can change fast with the wavelength. The mean index doesn't rise from 656 nm to 486, where it is 3.52 and 2.83, so it has no Abbe number.", "The mean indices, the absorption, its onsets and the efficiency are from n and k averaged over the three principal polarisations, whose permittivities are the eigenvalues of the complex tensor. The electronic permittivity is the mean of those eigenvalues in the static limit, and so needn't be the mean index squared. At 589 nm the three polarisations have indices of 3.21, 4.86 and 4.86, and coefficients 4πk/λ of 0.51, 29 and 29 per μm. Where the polarisations differ much, a real film or powder can be far from their mean, depending on its grains' size and orientation.", "Sunlight (AM1.5G) offers 43.9 mA/cm² above the band gap of 1.11 eV, of which a film 500 nm thick on a mirror, with no reflection at its front, absorbs 43.0. With only the radiative loss of a perfect absorber with that gap, a film's efficiency would be 32.5%. That is as uncertain as the absorption near the edge.", "The shift exceeds the gap that it corrects, so the strength of the absorption near the edge is uncertain.", "Spin–orbit coupling, which is left out, narrows the band gap by 0.06 eV, and may move the onsets by as much.", "The remaining notes are on the crystal's structure and ground state.", "At its size, the gap in r²SCAN is typically 20 to 40% too narrow, by our tests, and can be under half the real one."]}, "run_times": {"this_property": ["HSE06 single point with band energies (8 atoms, 108 k-points, bands at 1 k-point): 12 s on 16 vCPUs (AMD EPYC).", "r²SCAN single point with independent-particle optics (8 atoms, 196 k-points, 93 bands, k·p interpolation between the k-points): 79 s on 4 vCPUs (Intel Xeon).", "r²SCAN single point with independent-particle optics (8 atoms, 196 k-points, 1 k-point for the optics, 13 empty bands): 24 s on 4 vCPUs (Intel Xeon).", "Together these used 10 vCPU-minutes."]}}